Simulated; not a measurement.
{"formula": "AgIn5Te8", "space_group": "C2", "property": "band gap", "method": {"name": "HSE06, without phonons or spin–orbit coupling, but for the values that name the coupling", "program": "dft", "known_error": "In our tests on 80 compounds of Cu or Ag, HSE06 missed the measured gap by 0.35 eV on average, and was usually too narrow."}, "notes": ["The change that spin–orbit coupling makes to the gap is from HSE06 made self-consistent with it."], "structure": {"cell": {"a": 8.858, "b": 12.461, "c": 8.863, "beta": 90.23}, "sites": [["Ag", "2a", 0, 0, 0], ["In", "2a", 0, 0.4843, 0], ["In", "2b", 0, 0.0081, 0.5], ["In", "2b", 0, 0.4939, 0.5], ["In", "4c", 0.2369, 0.2458, 0.2454], ["Te", "4c", 0.0185, 0.6318, 0.2478], ["Te", "4c", 0.0333, 0.1346, 0.7537], ["Te", "4c", 0.2425, 0.8598, 0.0234], ["Te", "4c", 0.2445, 0.8602, 0.4747]], "relaxed_in": "r²SCAN+rVV10", "starting_structure": "a calculated one from the Materials Project"}, "values": {"band_gap_eV": 0.9, "gap_type": "direct", "valence_top_at": "Γ", "conduction_bottom_at": "Γ", "least_direct_gap_eV": 0.9, "band_gap_with_spin_orbit_eV": 0.71, "least_direct_gap_with_spin_orbit_eV": 0.71}, "measured": ["Measured on AgIn5Te8 (alloy, I-42m): band gap 0.99 eV (UV-vis absorption)."], "ground_state": {"method": "r²SCAN+rVV10", "program": "dft", "energy_above_hull_meV_per_atom": 0, "band_gap_eV": 0.54, "band_gap_with_spin_orbit_eV": 0.38, "magnetic_order": "none"}, "run_times": {"this_property": ["HSE06 single point with band energies (14 atoms, 45 k-points, bands at 5 k-points): 48 s on 32 vCPUs (AMD EPYC).", "HSE06 single point (14 atoms, 45 k-points): 38 s on 32 vCPUs (AMD EPYC).", "HSE06 single point (14 atoms, 8 k-points): 18 s on 16 vCPUs (AMD EPYC).", "HSE06+SOC single point (14 atoms, 8 k-points): 2.0 min on 16 vCPUs (AMD EPYC).", "Together these used 83 vCPU-minutes."]}}